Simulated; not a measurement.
{"formula": "K6CdF8", "space_group": "Fm-3m", "property": "spin–orbit splittings at the band edges", "method": {"name": "r²SCAN with spin–orbit coupling", "program": "dft", "known_error": "In our tests on 11 semiconductors with no atom heavier than tellurium, r²SCAN's split-off energies were typically 5% under the measured ones (in Carrier and Wei, arXiv:cond-mat/0403409), while its gaps are usually too narrow, and its spin splittings have had only one test against measurement (Sakano et al., arXiv:1205.3005)."}, "notes": ["The bands, and so the gap, were made self-consistent with spin–orbit coupling, with no atom moved.", "The crystal has an inversion, which with time reversal keeps every level twofold, so no band's spins are split.", "The remaining notes are on the crystal's structure and ground state.", "The gap of a halide in r²SCAN is typically 25 to 35% too narrow, by our tests."], "values": {"r²SCAN_gap_without_the_coupling_eV": 5.53, "r²SCAN_gap_with_the_coupling_eV": 5.52, "valence_top_at": "X", "conduction_bottom_at": "Γ", "valence_spin_splitting_meV": 0, "valence_spin_splitting_coefficient_α_eV_Å": 0, "conduction_spin_splitting_meV": 0, "conduction_spin_splitting_coefficient_α_eV_Å": 0}, "structure": {"cell": {"a": 10.55}, "sites": [["K", "24d", 0, 0.25, 0.25], ["Cd", "4a", 0, 0, 0], ["F", "8c", 0.25, 0.25, 0.25], ["F", "24e", 0.2133, 0, 0]], "relaxed_in": "r²SCAN", "starting_structure": "a calculated one, made by putting other elements into a structure from the Materials Project or the Crystallography Open Database and relaxing it with the learned potential PET-OMat"}, "ground_state": {"method": "r²SCAN", "program": "dft", "energy_above_hull_meV_per_atom": 3, "magnetic_order": "none"}, "notes_on_the_results": {"notes": ["Without the coupling, neither edge is a threefold level that lies clear of the other bands, so no split-off energy is given."]}, "run_times": {"this_property": ["r²SCAN+SOC single point with band energies (15 atoms, 3×3×3 k-mesh, with a search for the band edges over many further k-points): 9 s on 16 vCPUs (AMD EPYC)."]}}